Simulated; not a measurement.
{"formula": "AuAsF6", "space_group": "F-43m", "property": "orbital make-up of the electronic states", "method": {"name": "r²SCAN, with Löwdin's projections of the states", "program": "our DFT code", "known_error": "In our tests on 61 crystals, our DFT code and VASP agreed within 0.05 eV on a centre and 1 point on a share nine times in ten, but another choice of orbitals often changes a share by 10 to 60% of itself, and typically moves a centre by 0.1 eV, or by 0.3 for an early metal's d and 0.7 for a metal's p."}, "notes": ["Our DFT code projects the states on free atoms' orbitals, made orthogonal by Löwdin's method, and our own script averages over energy, so counts and shares are approximate.", "A shell's centre is the mean energy of the middle 80% of its filled states, over all its element's atoms, and its marks are the means around their 10% and 90% points. Its count includes its share of the bonds, so a formally empty shell has one too.", "What a shell has below the lowest energy that is counted, as in the 2s bands of N, O and F, is left out, so its count can be short.", "Energies are from the valence-band top, and states are counted down to −12 eV, or −17 for As 4s. A shell may have gaps between its marks, so its centre is a mean and needn't be a level. Weight in a distant band can pull a mark far out, and the centre too.", "The shares of the highest filled and the lowest empty state are means over any states that are degenerate with them. Those within 0.3 eV can differ, since a flatter band nearby can outweigh that state.", "These states are calculated without spin–orbit coupling, which would split Au 5d.", "The remaining notes are on the crystal's structure and ground state.", "In our tests on compounds of Rh, Ir, Pd, Pt or Au with oxygen or a halogen, the gap in r²SCAN was typically 30 to 50% narrower than HSE06's, which may itself be too wide.", "With spin–orbit coupling a gap in r²SCAN is usually too narrow, so it needn't be nearer the real one than the gap without."], "caution": "Some of these results are doubtful; see the notes after them.", "values": {"filled_shells": {"Au 5d": {"electrons_per_atom": 10.0, "centre_eV": -0.33, "lower_mark_eV": -1.2, "upper_mark_eV": -0.1}, "As 4s": {"electrons_per_atom": 0.6, "centre_eV": -10.86, "lower_mark_eV": -11.0, "upper_mark_eV": -10.8}, "As 4p": {"electrons_per_atom": 0.9, "centre_eV": -7.09, "lower_mark_eV": -7.3, "upper_mark_eV": -6.6}, "F 2p": {"electrons_per_atom": 5.5, "centre_eV": -4.38, "lower_mark_eV": -7.2, "upper_mark_eV": -2.9}}, "shares_within_0.3_eV_of_the_valence_band_top_percent": {"Au 5d": 91, "F 2p": 9}, "shares_within_0.3_eV_of_the_conduction_band_bottom_percent": {"F 2p": 5, "As 4s": 4, "the rest": 91}, "shares_of_the_highest_filled_state_percent": {"Au 5d": 88, "F 2p": 11}, "shares_of_the_lowest_empty_state_percent": {"As 4s": 4, "F 2p": 2, "the rest": 94}}, "structure": {"cell": {"a": 7.82}, "sites": [["Au", "4a", 0, 0, 0], ["As", "4c", 0.25, 0.25, 0.25], ["F", "24g", 0.0271, 0.25, 0.25]], "relaxed_in": "r²SCAN", "starting_structure": "a calculated one from the Open Quantum Materials Database"}, "ground_state": {"method": "r²SCAN", "program": "our DFT code", "energy_above_hull_meV_per_atom": 83, "magnetic_order": "none"}, "notes_on_the_results": {"notes": ["The rest of the states lies in shells that aren't named, such as most elements' outer s, or in no orbital, as between the atoms. At the conduction-band bottom it is so large that the named shells are a poor description. Most metals' empty p shells aren't projected on, so their neighbours' counts and shares take in part of that weight."]}, "run_times": {"this_property": ["Our DFT code, r²SCAN single point with density of states (8 atoms, 6×6×6 k-mesh, 12×12×12 k-mesh for the density of states): 22 s on 4 vCPUs (Intel Xeon)."]}}